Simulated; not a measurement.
{"formula": "Cu2TaGe", "space_group": "P4/mmm", "property": "electric field gradients and quadrupole couplings", "method": {"name": "r²SCAN", "program": "dft", "known_error": "In our tests on 74 crystals, 83 quadrupole couplings of various elements lay typically 10% from the measured ones, and within 25% four times in five, though small ones can be far off."}, "notes": ["The gradients are for atoms at rest. Vzz is the tensor's principal value of largest size. A coupling is the size of eQVzz/h, for the isotope's tabulated quadrupole moment Q (Stone, IAEA, INDC(NDS)-0833, 2021).", "Spin–orbit coupling is left out, which can move the gradients at and beside Ta. In our tests it moved some heavy elements' by next to nothing, and Bi's in Bi₂Se₃ by over half."], "caution": "Some of these results are doubtful; see the notes after them.", "structure": {"cell": {"a": 3.743, "c": 3.982}, "sites": [["Cu", "2e", 0, 0.5, 0.5], ["Ta", "1a", 0, 0, 0], ["Ge", "1c", 0.5, 0.5, 0]], "relaxed_in": "r²SCAN", "starting_structure": "a calculated one from the Alexandria database"}, "values": {"sites": {"Cu": {"Vzz_1e21_V_per_m2": -3.78, "asymmetry": 0.51, "Vzz_axis": "at right angles to c", "isotope": "63Cu", "quadrupole_coupling_size_MHz": 20.1, "highest_NQR_line_MHz": 10.5}, "Ta": {"Vzz_1e21_V_per_m2": -11.5, "asymmetry": 0.0, "isotope": "181Ta", "quadrupole_coupling_size_MHz": 884, "highest_NQR_line_MHz": 189}, "Ge": {"Vzz_1e21_V_per_m2": 15.4, "asymmetry": 0.0, "isotope": "73Ge", "quadrupole_coupling_size_MHz": 73.2, "highest_NQR_line_MHz": 12.2}}}, "ground_state": {"method": "r²SCAN", "program": "dft", "energy_above_hull_meV_per_atom": 120, "magnetic_order": "none"}, "notes_on_the_results": {"notes": ["By Löwdin's projections, Cu's d orbitals hold 9.69 electrons, and dxy + dx²−y² − (dxz + dyz)/2 − dz² is +0.02, with z along the axis of Vzz. These counts move charge from anions to cations, so they compare only between sites with like neighbours, and to about 0.03 electron. A positive imbalance makes Vzz more positive, but uneven p orbitals, which aren't counted, often outweigh it.", "At Ta and Ge, a coarser mesh of k-points may change the gradient by up to a quarter, or by 0.04 × 10²¹ V/m² where it is small."]}, "run_times": {"this_property": ["r²SCAN single point with electric field gradients (4 atoms, 17,640 k-points): 23 s on 16 vCPUs (Intel Xeon).", "r²SCAN single point with electric field gradients (4 atoms, 6,776 k-points): 32 s on 4 vCPUs (Intel Xeon).", "r²SCAN single point (4 atoms, 3,718 k-points): 21 s on 4 vCPUs (Intel Xeon).", "Together these used 9.7 vCPU-minutes."]}}